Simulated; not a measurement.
{"formula": "ScPS4", "space_group": "P-1", "property": "one free layer's structure and bands, and the energy to peel it off the crystal", "method": {"name": "r²SCAN+rVV10, with HSE06 for the gap that is marked so", "program": "dft", "known_error": "In our tests its exfoliation energies lay within the wide scatter of measurements for three crystals and 35% under the one measurement for a fourth, the gaps of 11 monolayers were on average a fifth narrower than tunnelling spectra give on a substrate (which itself narrows them), and the ionisation energies of three dichalcogenides were within 0.15 eV of the usual values on a substrate, so that with the narrow gaps their affinities came out 0.4 to 0.6 eV too large, while wide-gap BN's ionisation energy was 1.5 eV too small. Those tests were all without HSE06."}, "notes": ["Here k is in the reciprocal vectors of the layer's cell.", "The layer's values leave out spin–orbit coupling.", "The shortest contact between the crystal's layers is S–S.", "The layer was relaxed with about 14 Å of vacuum between its images, keeping its symmetry, and wasn't tested for distortions or unstable vibrations. Its cell is converged to about 0.3% by its stress, with any steps made between relaxations in fixed cells.", "The space group and the ground state are the bulk crystal's, as are the sizes of the errors in the later notes, though their warnings about the method hold for the layer too.", "The remaining notes are on the crystal's structure and ground state.", "The gap in r²SCAN+rVV10 is typically 20 to 30% too narrow, by our tests."], "caution": "Some of these results are doubtful; see the notes after them.", "structure": {"free_layer": {"layer_group_in_its_standard_setting": "p-1", "cell": {"a": 6.182, "b": 6.457, "gamma": 98.15}, "columns": ["element", "x", "y", "height_Å"], "atoms": [["Sc", 0.2055, 0.7983, -0.42], ["Sc", 0.7945, 0.2017, 0.42], ["P", 0.6932, 0.7508, -1.285], ["P", 0.3068, 0.2492, 1.285], ["S", 0.4271, 0.7162, -2.453], ["S", 0.921, 0.0066, -1.725], ["S", 0.8859, 0.5185, -1.445], ["S", 0.4033, 0.2101, -0.654], ["S", 0.5967, 0.7899, 0.654], ["S", 0.1141, 0.4814, 1.445], ["S", 0.079, 0.9934, 1.725], ["S", 0.5728, 0.2838, 2.453]], "relaxed_in": "r²SCAN+rVV10"}, "bulk_crystal": {"cell": {"a": 6.199, "b": 6.452, "c": 6.679, "alpha": 85.72, "beta": 88.61, "gamma": 81.59}, "sites": [["Sc", "2i", 0.2056, 0.1967, 0.0648], ["P", "2i", 0.3095, 0.7653, 0.8086], ["S", "2i", 0.0835, 0.0285, 0.7451], ["S", "2i", 0.1161, 0.5366, 0.7827], ["S", "2i", 0.4031, 0.7817, 0.0998], ["S", "2i", 0.423, 0.2612, 0.3677]], "relaxed_in": "r²SCAN+rVV10", "starting_structure": "a calculated one from the Materials Project"}}, "values": {"exfoliation_energy_meV_per_Å2": 15.0, "exfoliation_energy_meV_per_atom": 49, "layer_band_gap_eV": 2.25, "layer_gap_is_direct": false, "layer_least_direct_gap_eV": 2.36, "layer_valence_top_at": "a point near k = (0.41, 0.12)", "layer_conduction_bottom_at": "Γ", "layer_band_gap_hse06_eV": 3.0, "layer_ionisation_energy_eV": 6.78, "layer_electron_affinity_eV": 4.54, "layer_magnetic_order": "none", "layer_thickness_between_outermost_nuclei_Å": 4.91, "layer_strain_when_freed_percent": {"least": -0.4, "greatest": 0.2}, "layer_spacing_in_the_crystal_Å": 6.66, "shortest_contact_between_layers_Å": 3.52}, "ground_state": {"method": "r²SCAN+rVV10", "program": "dft", "energy_above_hull_meV_per_atom": 0, "magnetic_order": "none"}, "notes_on_the_results": {"notes": ["Where the edges lie is less sure than the gap, since other valleys may come close.", "In HSE06, by the DFT code, at the same positions and without spin–orbit coupling, the layer's gap is 3.00 eV, indirect by 0.12 eV. The crystal's gap in HSE06 is 2.73 eV."]}, "run_times": {"this_property": ["r²SCAN+rVV10 single point, 5 runs (12 atoms): from 9 s (4×4×4 k-mesh) to 20 s (16 k-points, cell with vacuum) on 4 vCPUs (AMD EPYC), summing to 69 s.", "r²SCAN+rVV10 single point, 4 runs (12 atoms, 4×4×4 k-mesh): 4 to 16 s each on 16 vCPUs (AMD EPYC), summing to 31 s.", "r²SCAN+rVV10 relaxation in a fixed cell, 5 runs (12 atoms, 16 k-points, cell with vacuum): from 20 s (4 steps) to 74 s (7 steps) on 16 vCPUs (AMD EPYC), summing to 3.9 min.", "r²SCAN+rVV10 single point with band energies, 3 runs (12 atoms, 16 k-points, cell with vacuum): from 7 s (bands at 15 k-points) to 35 s (bands at 80 k-points) on 16 vCPUs (AMD EPYC), summing to 64 s.", "HSE06 single point with band energies (12 atoms, 12 k-points, bands at 2 k-points, cell with vacuum): 88 s on 32 vCPUs (AMD EPYC).", "HSE06 single point with band energies (12 atoms, 48 k-points, bands at 4 k-points): 2.4 min on 16 vCPUs (AMD EPYC).", "Together these used 2.9 vCPU-hours."]}}